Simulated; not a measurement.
{"formula": "C10H6N4O5Zn", "space_group": "P-1", "property": "band gap", "method": {"name": "HSE06, without phonons or spin–orbit coupling, but for the values that name the coupling", "program": "dft", "known_error": "In our tests on 150 semiconductors to which it gave 1 to 4 eV, HSE06 missed the measured gap by 0.3 eV on average, and was up to about 1 eV too narrow in ionic ones."}, "notes": ["Coordinates of k are in the reciprocal axes of the conventional cell."], "structure": {"cell": {"a": 7.126, "b": 7.85, "c": 9.744, "alpha": 111.59, "beta": 107.33, "gamma": 92.09}, "sites": [["Zn", "2i", 0.0492, 0.3473, 0.1054], ["C", "2i", 0.0339, 0.1191, 0.4295], ["C", "2i", 0.0771, 0.2435, 0.3587], ["C", "2i", 0.0887, 0.0523, 0.6612], ["C", "2i", 0.1228, 0.1719, 0.5926], ["C", "2i", 0.2234, 0.7403, 0.212], ["C", "2i", 0.2484, 0.3536, 0.6853], ["C", "2i", 0.3702, 0.8685, 0.3592], ["C", "2i", 0.3966, 0.8411, 0.4964], ["C", "2i", 0.4519, 0.0443, 0.2147], ["C", "2i", 0.4749, 0.027, 0.3626], ["O", "2i", -0.0031, 0.8101, 0.7926], ["O", "2i", 0.1076, 0.6124, 0.2111], ["O", "2i", 0.2724, 0.2931, 0.0242], ["O", "2i", 0.3363, 0.4205, 0.8305], ["O", "2i", 0.4504, 0.8286, 0.7974], ["N", "2i", 0.1915, 0.4055, 0.4443], ["N", "2i", 0.2001, 0.767, 0.082], ["N", "2i", 0.2681, 0.4532, 0.602], ["N", "2i", 0.3208, 0.9103, 0.0867], ["H", "2i", 0.1545, 0.0917, 0.7861], ["H", "2i", 0.303, 0.3509, 0.9549], ["H", "2i", 0.2989, 0.9128, -0.0209], ["H", "2i", 0.3135, 0.7186, 0.4902], ["H", "2i", 0.3454, 0.5856, 0.6637], ["H", "2i", 0.3962, 0.2723, 0.0892]], "relaxed_in": "r²SCAN+rVV10", "starting_structure": "a measured one from the Crystallography Open Database"}, "values": {"band_gap_eV": 2.63, "gap_type": "direct", "valence_top_at": "zone-boundary point k = (0, 0, 0.5)", "conduction_bottom_at": "zone-boundary point k = (0, 0, 0.5)", "least_direct_gap_eV": 2.63, "band_gap_with_spin_orbit_eV": 2.63}, "ground_state": {"method": "r²SCAN+rVV10", "program": "dft", "energy_above_hull_meV_per_atom": 207, "band_gap_eV": 1.89, "magnetic_order": "none"}, "notes_on_the_results": {"notes": ["Spin–orbit coupling doesn't change the gap in r²SCAN on this structure, and so is taken not to change HSE06's."]}, "run_times": {"this_property": ["HSE06 single point with band energies (52 atoms, 36 k-points, bands at 6 k-points): 44 s on 32 vCPUs (AMD EPYC).", "r²SCAN single point, 2 runs (52 atoms): 17 s (36 k-points) and 29 s (96 k-points) on 16 vCPUs (AMD EPYC).", "r²SCAN single point with band energies, 2 runs (52 atoms, 36 k-points): 13 s (bands at 15 k-points) and 23 s (bands at 92 k-points) on 16 vCPUs (AMD EPYC).", "r²SCAN+SOC single point with band energies (52 atoms, 36 k-points, with a search for the band edges over many further k-points): 40 s on 16 vCPUs (AMD EPYC).", "Together these used 56 vCPU-minutes.", "Of these, the runs added for a study of the band edges with spin–orbit coupling (methods run: r²SCAN, r²SCAN+SOC) used 33 vCPU-minutes.", "A calculation may also rest on runs that weren't added for it."]}}